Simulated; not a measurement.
{"series": "Wet etching of Si(NH₂)₂F–NHSiH₃, with 1 further water molecule", "what_changes": "the etchant", "about": "These values are gathered from the members' own records, and the series may have further members that aren't given here. A pair of members is compared in the methods that have both. The methods disagree on it if two put it in opposite orders, each by more than any stated margin, and it's otherwise too close to tell if one is within that margin. Signs are counted likewise. A percentage is null where the mean size is within the margin. Agreement between methods doesn't show that they're right.", "quantities": [{"quantity": "the free-energy barrier at 25 °C, in kJ/mol, as the largest rise from the separate reactants, their complex or an intermediate", "methods_and_checks": ["Each cluster is a free molecule, whose name gives the bond that breaks after a dash, or as atoms 1 and 2 of its SMILES, and one step's rate isn't a film's etch rate. The functionals' values are def2-TZVPD single points by PySCF 2.15.1, in SMD water unless another continuum is named, on B3LYP-D4's structures, which a learned potential proposed, and with B3LYP-D4's vibrations. Any CCSD(T) is Psi4 1.11's DLPNO, with MP2's correction to the basis limit and ωB97M-V's solvation. The separate reactants are the cluster alone, and the etchant with its waters, each at 1 mol/L but for water, which is pure. Every method's barrier is along the path whose top is the lowest found by ωB97M-V, though it may start from a minimum beside that path, and every method's highest free energy is on that same path, which needn't be the lowest by the other methods. These calculations missed their check against measurements. ωB97M-V's barriers are 13 kJ/mol (17%) off on average for molecules in water, and order 49 of 53 clearly different pairs rightly, but its differences are about as far off as the measured ones are large. Against films' etch rates it's 27 kJ/mol (30%) off for Si, Ge and their compounds, and 44 (54%) too low for metals' oxides. It orders only 24 of 35 clear pairs of films rightly, and wrongly makes nitride faster than silica in dilute HF, and Ge slower than Si in H₂O₂.", {"for": ["OH⁻", "H₃O⁺ (hydrolysis)", "F⁻", "HF₂⁻"], "about": "The continuum alone hydrates a small ion too weakly, so with few waters the separate reactants lie too high, by tens of kJ/mol where there are none, and the levels above them are too low. The barrier can still be much higher, with so little water to carry a proton or hydrate the group that leaves."}, {"for": ["OH⁻", "H₃O⁺ (hydrolysis)"], "about": "Water's own path also runs in such a bath, so a barrier above water's doesn't mean that this etchant slows the step."}]}, {"quantity": "the path's highest free energy above the separate reactants at 25 °C, in kJ/mol", "methods_and_checks": ["Each cluster is a free molecule, whose name gives the bond that breaks after a dash, or as atoms 1 and 2 of its SMILES, and one step's rate isn't a film's etch rate. The functionals' values are def2-TZVPD single points by PySCF 2.15.1, in SMD water unless another continuum is named, on B3LYP-D4's structures, which a learned potential proposed, and with B3LYP-D4's vibrations. Any CCSD(T) is Psi4 1.11's DLPNO, with MP2's correction to the basis limit and ωB97M-V's solvation. The separate reactants are the cluster alone, and the etchant with its waters, each at 1 mol/L but for water, which is pure. Every method's barrier is along the path whose top is the lowest found by ωB97M-V, though it may start from a minimum beside that path, and every method's highest free energy is on that same path, which needn't be the lowest by the other methods. These calculations missed their check against measurements. ωB97M-V's barriers are 13 kJ/mol (17%) off on average for molecules in water, and order 49 of 53 clearly different pairs rightly, but its differences are about as far off as the measured ones are large. Against films' etch rates it's 27 kJ/mol (30%) off for Si, Ge and their compounds, and 44 (54%) too low for metals' oxides. It orders only 24 of 35 clear pairs of films rightly, and wrongly makes nitride faster than silica in dilute HF, and Ge slower than Si in H₂O₂.", {"for": ["OH⁻", "H₃O⁺ (hydrolysis)", "F⁻", "HF₂⁻"], "about": "The continuum alone hydrates a small ion too weakly, so with few waters the separate reactants lie too high, by tens of kJ/mol where there are none, and the levels above them are too low. The barrier can still be much higher, with so little water to carry a proton or hydrate the group that leaves."}, {"for": ["OH⁻", "H₃O⁺ (hydrolysis)"], "about": "Water's own path also runs in such a bath, so a barrier above water's doesn't mean that this etchant slows the step."}], "members": [{"member": "water", "ωB97M-V": 74.1, "PBE0-D3(BJ)": 63.8, "r²SCAN-D4": 55.2, "LC-ωPBE-D3(BJ)": 68.7, "CCSD(T)": 84.1, "ωB97M-V in C-PCM": 73.8}, {"member": "OH⁻", "ωB97M-V": 38.7, "PBE0-D3(BJ)": 42.8, "r²SCAN-D4": 36.5, "LC-ωPBE-D3(BJ)": 45.1, "CCSD(T)": 43.0, "ωB97M-V in C-PCM": 29.6}, {"member": "H₃O⁺ (hydrolysis)", "ωB97M-V": -9.0, "PBE0-D3(BJ)": -12.1, "r²SCAN-D4": -10.5, "LC-ωPBE-D3(BJ)": -11.5, "CCSD(T)": -7.5, "ωB97M-V in C-PCM": -17.4}, {"member": "HF", "ωB97M-V": 31.4, "PBE0-D3(BJ)": 32.0, "r²SCAN-D4": 25.1, "LC-ωPBE-D3(BJ)": 30.7, "CCSD(T)": 37.3, "ωB97M-V in C-PCM": 38.8}, {"member": "F⁻", "ωB97M-V": 59.8, "PBE0-D3(BJ)": 66.0, "r²SCAN-D4": 54.4, "LC-ωPBE-D3(BJ)": 74.1, "CCSD(T)": 60.0, "ωB97M-V in C-PCM": 71.3}, {"member": "HF₂⁻", "ωB97M-V": 40.3, "PBE0-D3(BJ)": 45.9, "r²SCAN-D4": 36.1, "LC-ωPBE-D3(BJ)": 49.0, "CCSD(T)": 45.2, "ωB97M-V in C-PCM": 44.8}, {"member": "H₃PO₄", "ωB97M-V": 10.7, "PBE0-D3(BJ)": 3.2, "r²SCAN-D4": 2.1, "LC-ωPBE-D3(BJ)": 7.8, "ωB97M-V in C-PCM": 20.5}], "agreement": {"margin": 4.0, "all methods": {"on_each_member's_sign": {"agree": 6, "disagree": 0, "too_close_to_tell": 1}, "on_each_pair's_order": {"agree": 18, "disagree": 2, "too_close_to_tell": 1}}, "PBE0-D3(BJ) against ωB97M-V": {"on_each_member's_sign": {"agree": 6, "disagree": 0, "too_close_to_tell": 1}, "on_each_pair's_order": {"agree": 19, "disagree": 0, "too_close_to_tell": 2}, "mean_difference": -0.629, "mean_absolute_difference_as_percent_of_the_mean_size": 14.2, "mean_absolute_difference_in_changes_between_members_as_percent_of_their_mean_size": 23.3}, "r²SCAN-D4 against ωB97M-V": {"on_each_member's_sign": {"agree": 6, "disagree": 0, "too_close_to_tell": 1}, "on_each_pair's_order": {"agree": 19, "disagree": 0, "too_close_to_tell": 2}, "mean_difference": -6.73, "mean_absolute_difference_as_percent_of_the_mean_size": 17.8, "mean_absolute_difference_in_changes_between_members_as_percent_of_their_mean_size": 18.8}, "LC-ωPBE-D3(BJ) against ωB97M-V": {"on_each_member's_sign": {"agree": 7, "disagree": 0}, "on_each_pair's_order": {"agree": 19, "disagree": 1, "too_close_to_tell": 1}, "mean_difference": 2.56, "mean_absolute_difference_as_percent_of_the_mean_size": 15.5, "mean_absolute_difference_in_changes_between_members_as_percent_of_their_mean_size": 25.6}, "ωB97M-V in C-PCM against ωB97M-V": {"on_each_member's_sign": {"agree": 7, "disagree": 0}, "on_each_pair's_order": {"agree": 18, "disagree": 1, "too_close_to_tell": 2}, "mean_difference": 2.2, "mean_absolute_difference_as_percent_of_the_mean_size": 19.3, "mean_absolute_difference_in_changes_between_members_as_percent_of_their_mean_size": 29.7}, "CCSD(T) against ωB97M-V": {"on_each_member's_sign": {"agree": 6, "disagree": 0}, "on_each_pair's_order": {"agree": 14, "disagree": 0, "too_close_to_tell": 1}, "mean_difference": 4.47, "mean_absolute_difference_as_percent_of_the_mean_size": 10.6, "mean_absolute_difference_in_changes_between_members_as_percent_of_their_mean_size": 12.5}}}, {"quantity": "the free energy of the whole reaction with the neutral reagent, between separate molecules with no explicit water at 25 °C, in kJ/mol", "methods_and_checks": ["Each cluster is a free molecule, whose name gives the bond that breaks after a dash, or as atoms 1 and 2 of its SMILES, and one step's rate isn't a film's etch rate. The functionals' values are def2-TZVPD single points by PySCF 2.15.1, in SMD water unless another continuum is named, on B3LYP-D4's structures, which a learned potential proposed, and with B3LYP-D4's vibrations. Any CCSD(T) is Psi4 1.11's DLPNO, with MP2's correction to the basis limit and ωB97M-V's solvation. The separate reactants are the cluster alone, and the etchant with its waters, each at 1 mol/L but for water, which is pure.", "Against eight measured equilibria, ωB97M-V's net reactions are 28 kJ/mol (109%) too favourable for the four in which HF replaces a borate's OH, and 6 (47%) off on average for the rest.", {"for": ["HF"], "about": "Against the NBS tables (Wagman et al., J. Phys. Chem. Ref. Data 11, Suppl. 2, 1982), ωB97M-V in SMD hydrates a lone HF 14 kJ/mol (43%) too weakly, and a water 4 kJ/mol (16%) too strongly, which by itself makes the side with HF too high."}], "members": [{"member": "water", "ωB97M-V": -39.7, "PBE0-D3(BJ)": -36.4, "r²SCAN-D4": -41.8, "LC-ωPBE-D3(BJ)": -35.8, "CCSD(T)": -38.2, "ωB97M-V in C-PCM": -43.9}, {"member": "HF", "ωB97M-V": -77.1, "PBE0-D3(BJ)": -72.6, "r²SCAN-D4": -81.5, "LC-ωPBE-D3(BJ)": -72.2, "CCSD(T)": -76.4, "ωB97M-V in C-PCM": -78.3}, {"member": "H₃PO₄", "note": "The form of N[Si](N)(F)OP(=O)(O)O that is used has NH₃(Si) and O(P) in place of the named form's NH₂(Si) and OH(P), since none was found that is clearly lower by ωB97M-V.", "ωB97M-V": -40.1, "PBE0-D3(BJ)": -42.3, "r²SCAN-D4": -47.0, "LC-ωPBE-D3(BJ)": -41.7, "CCSD(T)": -40.8, "ωB97M-V in C-PCM": -34.5}], "agreement": {"margin": 4.0, "all methods": {"on_each_member's_sign": {"agree": 3, "disagree": 0}, "on_each_pair's_order": {"agree": 2, "disagree": 1}}, "PBE0-D3(BJ) against ωB97M-V": {"on_each_member's_sign": {"agree": 3, "disagree": 0}, "on_each_pair's_order": {"agree": 2, "disagree": 0, "too_close_to_tell": 1}, "mean_difference": 1.87, "mean_absolute_difference_as_percent_of_the_mean_size": 6.4, "mean_absolute_difference_in_changes_between_members_as_percent_of_their_mean_size": 17.9}, "r²SCAN-D4 against ωB97M-V": {"on_each_member's_sign": {"agree": 3, "disagree": 0}, "on_each_pair's_order": {"agree": 2, "disagree": 0, "too_close_to_tell": 1}, "mean_difference": -4.47, "mean_absolute_difference_as_percent_of_the_mean_size": 8.5, "mean_absolute_difference_in_changes_between_members_as_percent_of_their_mean_size": 12.8}, "LC-ωPBE-D3(BJ) against ωB97M-V": {"on_each_member's_sign": {"agree": 3, "disagree": 0}, "on_each_pair's_order": {"agree": 2, "disagree": 0, "too_close_to_tell": 1}, "mean_difference": 2.4, "mean_absolute_difference_as_percent_of_the_mean_size": 6.6, "mean_absolute_difference_in_changes_between_members_as_percent_of_their_mean_size": 17.4}, "CCSD(T) against ωB97M-V": {"on_each_member's_sign": {"agree": 3, "disagree": 0}, "on_each_pair's_order": {"agree": 2, "disagree": 0, "too_close_to_tell": 1}, "mean_difference": 0.5, "mean_absolute_difference_as_percent_of_the_mean_size": 1.8, "mean_absolute_difference_in_changes_between_members_as_percent_of_their_mean_size": 5.9}, "ωB97M-V in C-PCM against ωB97M-V": {"on_each_member's_sign": {"agree": 3, "disagree": 0}, "on_each_pair's_order": {"agree": 2, "disagree": 0, "too_close_to_tell": 1}, "mean_difference": 0.0667, "mean_absolute_difference_as_percent_of_the_mean_size": 7.0, "mean_absolute_difference_in_changes_between_members_as_percent_of_their_mean_size": 26.2}}}]}